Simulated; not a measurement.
{"formula": "YCrF6", "space_group": "Fm-3m", "property": "orbital make-up of the electronic states", "method": {"name": "r²SCAN+U (U = 1 eV on Cr), with Löwdin's projections of the states", "program": "our DFT code", "known_error": "In our tests on eleven compounds of Cr to Ni, VASP's U, which acts on other orbitals than our DFT code's, gave the d states 1 to 9 points more of the valence edge, in one made the lowest empty state another band's, and moved the d states' centre up by up to 0.4 eV and the anion's p down by up to 0.6 in the five where those were compared, while another choice of orbitals often changes a share by 10 to 60% of itself."}, "notes": ["Our DFT code projects the states on free atoms' orbitals, made orthogonal by Löwdin's method, and our own script averages over energy, so counts and shares are approximate.", "A shell's centre is the mean energy of the middle 80% of its filled states, over all its element's atoms, and its marks are the means around their 10% and 90% points. Its count includes its share of the bonds, so a formally empty shell has one too.", "What a shell has below the lowest energy that is counted, as in the 2s bands of N, O and F, is left out, so its count can be short.", "Energies are from the valence-band top, and states are counted down to −12 eV. A shell may have gaps between its marks, so its centre is a mean and needn't be a level. Weight in a distant band can pull a mark far out, and the centre too.", "The U lowers the filled states of the shell that it acts on and raises the empty ones, so these figures depend on its size.", "The shares of the highest filled and the lowest empty state are means over any states that are degenerate with them. Those within 0.3 eV can differ, since a flatter band nearby can outweigh that state.", "The rest of the states lies in shells that aren't named, such as most elements' outer s, or in no orbital, as between the atoms. Most metals' empty p shells aren't projected on, so their neighbours' counts and shares take in part of that weight.", "The d shell of Y is wide enough to take in part of the neighbours' states, so its weight in the filled states can be too high.", "The remaining notes are on the crystal's structure and ground state.", "In our tests on five chlorides and bromides, the gap in r²SCAN with a U was up to 1.5 eV too narrow. We have tested no fluoride, whose gap may be several eV too narrow.", "r²SCAN+U can choose the wrong magnetic order, or give one to a crystal that really has none."], "values": {"filled_shells": {"Y 4d": {"electrons_per_atom": 0.9, "centre_eV": -4.09, "lower_mark_eV": -5.4, "upper_mark_eV": -2.5}, "Cr 3d": {"electrons_per_atom": 3.8, "centre_eV": -2.01, "lower_mark_eV": -4.9, "upper_mark_eV": -0.1}, "F 2p": {"electrons_per_atom": 5.6, "centre_eV": -3.53, "lower_mark_eV": -5.0, "upper_mark_eV": -2.4}}, "shares_within_0.3_eV_of_the_valence_band_top_percent": {"Cr 3d": 69, "F 2p": 26, "Y 4d": 1, "the rest": 3}, "shares_within_0.3_eV_of_the_conduction_band_bottom_percent": {"Cr 3d": 73, "F 2p": 15, "Y 4d": 3, "the rest": 9}, "shares_of_the_highest_filled_state_percent": {"Cr 3d": 68, "F 2p": 30, "the rest": 3}, "shares_of_the_lowest_empty_state_percent": {"Cr 3d": 73, "F 2p": 11, "Y 4d": 6, "the rest": 10}}, "structure": {"cell": {"a": 8.153}, "sites": [["Y", "4a", 0, 0, 0], ["Cr", "4b", 0.5, 0.5, 0.5], ["F", "24e", 0.266, 0, 0]], "relaxed_in": "r²SCAN+U (U = 1 eV on Cr)", "starting_structure": "a calculated one, made by putting other elements into a structure from the Materials Project or the Crystallography Open Database and relaxing it with the learned potential PET-OMat"}, "ground_state": {"method": "r²SCAN+U", "program": "our DFT code", "energy_above_hull_meV_per_atom": 47, "magnetic_order": "antiferromagnetic"}, "run_times": {"this_property": ["Our DFT code, r²SCAN+U single point with density of states (16 atoms, 75 k-points, 700-point k-mesh for the density of states, spin-polarised): 26 s on 16 vCPUs (AMD EPYC)."]}}